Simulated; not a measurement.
{"formula": "Rb4Cd3F10", "space_group": "I4/mmm", "property": "refractive index and optical absorption", "method": {"name": "r²SCAN by independent particles, moved to HSE06's gap, without excitons, local fields, phonons or spin–orbit coupling", "program": "dft", "known_error": "In our tests on 54 crystals with direct gaps over 1.2 eV, it missed the refractive index measured below the gap by 3% on average, while Abbe numbers were about a quarter too high, and absorption near the edge was often only half the measured."}, "notes": ["The onsets rest on HSE06's gap, which is too narrow in such halides, and leave out excitons, which lower a real edge and so take back part of that error. In our tests on five, that gap lay from 1.5 eV under the measured edge of absorption to 0.3 above it.", "The remaining notes are on the crystal's structure and ground state.", "The gap of a halide in r²SCAN is typically 25 to 35% too narrow, by our tests."], "structure": {"cell": {"a": 4.416, "c": 31.458}, "sites": [["Rb", "4e", 0, 0, 0.2973], ["Rb", "4e", 0, 0, 0.4308], ["Cd", "2a", 0, 0, 0], ["Cd", "4e", 0, 0, 0.1407], ["F", "4c", 0, 0.5, 0], ["F", "4e", 0, 0, 0.0702], ["F", "4e", 0, 0, 0.2106], ["F", "8g", 0, 0.5, 0.1389]], "relaxed_in": "r²SCAN", "starting_structure": "a calculated one from the Alexandria database"}, "values": {"refractive_index_at_long_wavelengths": 1.48, "electronic_permittivity": 2.2, "refractive_index_at_589_nm": 1.49, "birefringence_at_long_wavelengths": 0.002, "birefringence_at_589_nm": 0.002, "abbe_number": 78, "onset_of_direct_absorption_at_1_per_μm_eV": 6.89, "onset_above_band_gap_eV": 1.45, "onset_of_direct_absorption_at_10_per_μm_eV": 7.44, "direct_absorption_at_589_nm_per_μm": 0, "efficiency_of_an_ideal_solar_cell_0.5_μm_thick_by_direct_absorption_percent": 0.0}, "ground_state": {"method": "r²SCAN", "program": "dft", "energy_above_hull_meV_per_atom": 0, "magnetic_order": "none"}, "notes_on_the_results": {"notes": ["Every transition is moved up by 1.38 eV, which makes the least direct gap 6.71 eV, as in HSE06. The band gap in HSE06 is 5.44 eV, and without phonons nothing is absorbed between the two.", "The transition across r²SCAN's least direct gap, at Γ, is weak: its Kane energy 2|p|²/m is 0.36 eV, as a mean over polarisations (0.55 across c and 0.00 along c). That is summed over the 2 transitions within about 0.03 eV of the lowest. The first transition at that point whose mean Kane energy is 1 eV or more lies 0.44 eV higher.", "The polarisations' onsets lie close together: their spread, from where one reaches 1 per μm to where all do, is 0.05 eV.", "Up to 14 eV, the mean ε₂, smoothed by 0.1 eV, has peaks of 1.2 at 8.7 eV, 1.0 at 10.9 eV and 1.3 at 12.3 eV."]}, "run_times": {"this_property": ["HSE06 single point with band energies (17 atoms, 25 k-points, bands at 4 k-points): 17 s on 16 vCPUs (AMD EPYC).", "r²SCAN single point with independent-particle optics (17 atoms, 81 k-points, 144 bands, k·p interpolation between the k-points): 1.7 min on 4 vCPUs (Intel Xeon).", "r²SCAN single point with independent-particle optics (17 atoms, 81 k-points, 1 k-point for the optics, 37 empty bands): 34 s on 4 vCPUs (Intel Xeon).", "Together these used 14 vCPU-minutes."]}}